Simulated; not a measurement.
{"formula": "Ca4InSn3", "space_group": "Pmm2", "property": "electric field gradients and quadrupole couplings", "method": {"name": "r²SCAN", "program": "dft", "known_error": "In our tests on 74 crystals, 83 quadrupole couplings of various elements lay typically 10% from the measured ones, and within 25% four times in five, though small ones can be far off."}, "notes": ["The gradients are for atoms at rest. Vzz is the tensor's principal value of largest size. A coupling is the size of eQVzz/h, for the isotope's tabulated quadrupole moment Q (Stone, IAEA, INDC(NDS)-0833, 2021). A site's number counts its element's sites in the structure's order.", "Spin–orbit coupling is left out, which can move the gradients at and beside In and Sn. In our tests it moved some heavy elements' by next to nothing, and Bi's in Bi₂Se₃ by over half."], "values": {"sites": {"Ca1": {"Vzz_1e21_V_per_m2": 0.74, "asymmetry": 0.27, "isotope": "43Ca", "quadrupole_coupling_size_MHz": 0.734, "highest_NQR_line_MHz": 0.156}, "Ca2": {"Vzz_1e21_V_per_m2": -0.6, "asymmetry": 0.71, "isotope": "43Ca", "quadrupole_coupling_size_MHz": 0.591, "highest_NQR_line_MHz": 0.12}, "Ca3": {"Vzz_1e21_V_per_m2": 0.77, "asymmetry": 0.17, "isotope": "43Ca", "quadrupole_coupling_size_MHz": 0.762, "highest_NQR_line_MHz": 0.163}, "Ca4": {"Vzz_1e21_V_per_m2": -1.03, "asymmetry": 0.32, "isotope": "43Ca", "quadrupole_coupling_size_MHz": 1.02, "highest_NQR_line_MHz": 0.215}, "In": {"Vzz_1e21_V_per_m2": 4.71, "asymmetry": 0.38, "Vzz_axis": "along a", "isotope": "115In", "quadrupole_coupling_size_MHz": 87.9, "highest_NQR_line_MHz": 14.5}, "Sn1": {"Vzz_1e21_V_per_m2": -17.7, "asymmetry": 0.61}, "Sn2": {"Vzz_1e21_V_per_m2": -7.33, "asymmetry": 0.59}, "Sn3": {"Vzz_1e21_V_per_m2": -18.0, "asymmetry": 0.57}}}, "structure": {"cell": {"a": 4.46, "b": 4.774, "c": 11.489}, "sites": [["Ca", "1a", 0, 0, 0], ["Ca", "1b", 0, 0.5, 0.501], ["Ca", "1c", 0.5, 0, 0.7313], ["Ca", "1d", 0.5, 0.5, 0.2332], ["In", "1a", 0, 0, 0.2844], ["Sn", "1b", 0, 0.5, 0.7842], ["Sn", "1c", 0.5, 0, 0.4484], ["Sn", "1d", 0.5, 0.5, 0.9487]], "relaxed_in": "r²SCAN", "starting_structure": "a guess, made by putting other elements into a known structure and scaling its cell"}, "ground_state": {"method": "r²SCAN", "program": "dft", "energy_above_hull_meV_per_atom": 0, "magnetic_order": "none"}, "notes_on_the_results": {"notes": ["By Löwdin's projections, In's p orbital along the axis of Vzz holds 0.70 electrons, and the two across it 0.93 each on average. These counts move charge from anions to cations, so they compare only between sites with like neighbours, and to about 0.03 electron. In our tests such counts followed large changes of a gradient, but not always those of about 10%.", "At Ca1, Ca2, Ca3, Ca4, Sn1, Sn2 and Sn3, a coarser mesh of k-points may change the gradient by up to a quarter, or by 0.04 × 10²¹ V/m² where it is small."]}, "run_times": {"this_property": ["r²SCAN single point with electric field gradients, 2 runs (8 atoms): 10 s (792 k-points) and 15 s (1,560 k-points) on 16 vCPUs (AMD EPYC).", "r²SCAN single point (8 atoms, 336 k-points): 66 s on 4 vCPUs (Intel Xeon).", "Together these used 11 vCPU-minutes."]}}